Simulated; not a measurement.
{"series": "Ions by the loss of X from InI2X, in the gas", "what_changes": "the ligand X", "about": "These values are gathered from the members' own records, and the series may have further members that aren't given here. A pair of members is compared in the methods that have both. The methods disagree on it if two put it in opposite orders, each by more than any stated margin, and it's otherwise too close to tell if one is within that margin. Signs are counted likewise. A percentage is null where the mean size is within the margin. Agreement between methods doesn't show that they're right.", "quantities": [{"quantity": "the threshold at 0 K of dissociative attachment, with the electron on what is lost, in eV", "methods_and_checks": ["A threshold is the least energy that an electron has to bring for the parts at rest, with no barrier or resonance calculated, and a negative one means that the step gives out energy. Single points in PySCF, in a triple-zeta basis with diffuse functions (quadruple zeta for CCSD(T)), on ωB97X-D3(BJ) structures, with a shared spin–orbit shift and, unless the value is vertical, zero-point energy. A member may never have been made. Each ion has the lowest form that any start reached. Other isomers weren't searched for, and may lie lower. Thresholds of attachment aren't checked against measurements."], "members": [{"member": "e⁻ + InHI2 → InI2 + H⁻ (X = H)", "ωB97M-V": 1.96, "PBE0-D3(BJ)": 1.96, "r²SCAN-D4": 1.88, "B2GP-PLYP-D3(BJ)": 2.03, "CCSD(T)": 1.97}, {"member": "e⁻ + InMeI2 → InI2 + CH3⁻ (X = Me)", "ωB97M-V": 2.49, "PBE0-D3(BJ)": 2.48, "r²SCAN-D4": 2.36, "B2GP-PLYP-D3(BJ)": 2.46, "CCSD(T)": 2.47}, {"member": "e⁻ + InFI2 → InI2 + F⁻ (X = F)", "ωB97M-V": 1.13, "PBE0-D3(BJ)": 1.05, "r²SCAN-D4": 1.11, "B2GP-PLYP-D3(BJ)": 1.01, "CCSD(T)": 1.16}, {"member": "e⁻ + InClI2 → InI2 + Cl⁻ (X = Cl)", "ωB97M-V": 0.05, "PBE0-D3(BJ)": 0.01, "r²SCAN-D4": -0.02, "B2GP-PLYP-D3(BJ)": 0.02, "CCSD(T)": 0.09}, {"member": "e⁻ + InI3 → InI2 + I⁻ (X = I)", "ωB97M-V": -0.43, "PBE0-D3(BJ)": -0.43, "r²SCAN-D4": -0.51, "B2GP-PLYP-D3(BJ)": -0.35, "CCSD(T)": -0.41}], "agreement": {"margin": 0.05, "all methods": {"on_each_member's_sign": {"agree": 4, "disagree": 0, "too_close_to_tell": 1}, "on_each_pair's_order": {"agree": 10, "disagree": 0}}, "PBE0-D3(BJ) against ωB97M-V": {"on_each_member's_sign": {"agree": 4, "disagree": 0, "too_close_to_tell": 1}, "on_each_pair's_order": {"agree": 10, "disagree": 0}, "mean_difference": -0.026, "mean_absolute_difference_as_percent_of_the_mean_size": 2.1, "mean_absolute_difference_in_changes_between_members_as_percent_of_their_mean_size": 2.6}, "r²SCAN-D4 against ωB97M-V": {"on_each_member's_sign": {"agree": 4, "disagree": 0, "too_close_to_tell": 1}, "on_each_pair's_order": {"agree": 10, "disagree": 0}, "mean_difference": -0.076, "mean_absolute_difference_as_percent_of_the_mean_size": 6.3, "mean_absolute_difference_in_changes_between_members_as_percent_of_their_mean_size": 3.0}, "B2GP-PLYP-D3(BJ) against ωB97M-V": {"on_each_member's_sign": {"agree": 4, "disagree": 0, "too_close_to_tell": 1}, "on_each_pair's_order": {"agree": 10, "disagree": 0}, "mean_difference": -0.006, "mean_absolute_difference_as_percent_of_the_mean_size": 5.4, "mean_absolute_difference_in_changes_between_members_as_percent_of_their_mean_size": 6.5}, "CCSD(T) against ωB97M-V": {"on_each_member's_sign": {"agree": 4, "disagree": 0, "too_close_to_tell": 1}, "on_each_pair's_order": {"agree": 10, "disagree": 0}, "mean_difference": 0.016, "mean_absolute_difference_as_percent_of_the_mean_size": 2.0, "mean_absolute_difference_in_changes_between_members_as_percent_of_their_mean_size": 1.8}}}, {"quantity": "the threshold at 0 K of dissociative ionisation, in eV", "methods_and_checks": ["A threshold is the least energy that an electron has to bring for the parts at rest, with no barrier or resonance calculated, and a negative one means that the step gives out energy. Single points in PySCF, in a triple-zeta basis with diffuse functions (quadruple zeta for CCSD(T)), on ωB97X-D3(BJ) structures, with a shared spin–orbit shift and, unless the value is vertical, zero-point energy. A member may never have been made. Each ion has the lowest form that any start reached. Other isomers weren't searched for, and may lie lower. The check that follows covers only the members that are marked as within it. On 16 measured thresholds of dissociative ionisation (of halomethanes, three hydrides and three carbonyls), ωB97M-V is off by a mean of 0.25 eV (2.1%), which passes the limit of 3% that was set beforehand, as do its trends."], "members": [{"member": "e⁻ + InHI2 → InI2⁺ + H + 2 e⁻ (X = H)", "ωB97M-V": 10.12, "PBE0-D3(BJ)": 9.95, "r²SCAN-D4": 10.05, "B2GP-PLYP-D3(BJ)": 9.87, "CCSD(T)": 10.06}, {"member": "e⁻ + InMeI2 → InI2⁺ + CH3 + 2 e⁻ (X = Me)", "ωB97M-V": 9.94, "PBE0-D3(BJ)": 9.81, "r²SCAN-D4": 9.73, "B2GP-PLYP-D3(BJ)": 9.75, "CCSD(T)": 9.89}, {"member": "e⁻ + InFI2 → InI2⁺ + F + 2 e⁻ (X = F)", "ωB97M-V": 11.86, "PBE0-D3(BJ)": 11.68, "r²SCAN-D4": 11.89, "B2GP-PLYP-D3(BJ)": 11.7, "CCSD(T)": 11.87}, {"member": "e⁻ + InClI2 → InI2⁺ + Cl + 2 e⁻ (X = Cl)", "ωB97M-V": 11.03, "PBE0-D3(BJ)": 10.94, "r²SCAN-D4": 11.04, "B2GP-PLYP-D3(BJ)": 10.86, "CCSD(T)": 10.98}, {"member": "e⁻ + InI3 → InI2⁺ + I + 2 e⁻ (X = I)", "ωB97M-V": 9.89, "PBE0-D3(BJ)": 9.95, "r²SCAN-D4": 9.98, "B2GP-PLYP-D3(BJ)": 9.9, "CCSD(T)": 9.9}], "agreement": {"margin": 0.05, "all methods": {"on_each_member's_sign": {"agree": 5, "disagree": 0}, "on_each_pair's_order": {"agree": 8, "disagree": 0, "too_close_to_tell": 2}}, "PBE0-D3(BJ) against ωB97M-V": {"on_each_member's_sign": {"agree": 5, "disagree": 0}, "on_each_pair's_order": {"agree": 8, "disagree": 0, "too_close_to_tell": 2}, "mean_difference": -0.102, "mean_absolute_difference_as_percent_of_the_mean_size": 1.2, "mean_absolute_difference_in_changes_between_members_as_percent_of_their_mean_size": 11.1}, "r²SCAN-D4 against ωB97M-V": {"on_each_member's_sign": {"agree": 5, "disagree": 0}, "on_each_pair's_order": {"agree": 9, "disagree": 0, "too_close_to_tell": 1}, "mean_difference": -0.03, "mean_absolute_difference_as_percent_of_the_mean_size": 0.8, "mean_absolute_difference_in_changes_between_members_as_percent_of_their_mean_size": 13.9}, "B2GP-PLYP-D3(BJ) against ωB97M-V": {"on_each_member's_sign": {"agree": 5, "disagree": 0}, "on_each_pair's_order": {"agree": 8, "disagree": 0, "too_close_to_tell": 2}, "mean_difference": -0.152, "mean_absolute_difference_as_percent_of_the_mean_size": 1.5, "mean_absolute_difference_in_changes_between_members_as_percent_of_their_mean_size": 10.9}, "CCSD(T) against ωB97M-V": {"on_each_member's_sign": {"agree": 5, "disagree": 0}, "on_each_pair's_order": {"agree": 9, "disagree": 0, "too_close_to_tell": 1}, "mean_difference": -0.028, "mean_absolute_difference_as_percent_of_the_mean_size": 0.3, "mean_absolute_difference_in_changes_between_members_as_percent_of_their_mean_size": 4.0}}}, {"quantity": "the threshold at 0 K of dissociative attachment, with the electron on what remains, in eV", "methods_and_checks": ["A threshold is the least energy that an electron has to bring for the parts at rest, with no barrier or resonance calculated, and a negative one means that the step gives out energy. Single points in PySCF, in a triple-zeta basis with diffuse functions (quadruple zeta for CCSD(T)), on ωB97X-D3(BJ) structures, with a shared spin–orbit shift and, unless the value is vertical, zero-point energy. A member may never have been made. Each ion has the lowest form that any start reached. Other isomers weren't searched for, and may lie lower. Thresholds of attachment aren't checked against measurements."], "members": [{"member": "e⁻ + InHI2 → InI2⁻ + H (X = H)", "ωB97M-V": -0.56, "PBE0-D3(BJ)": -0.65, "r²SCAN-D4": -0.61, "B2GP-PLYP-D3(BJ)": -0.73, "CCSD(T)": -0.62}, {"member": "e⁻ + InMeI2 → InI2⁻ + CH3 (X = Me)", "ωB97M-V": -0.74, "PBE0-D3(BJ)": -0.79, "r²SCAN-D4": -0.93, "B2GP-PLYP-D3(BJ)": -0.85, "CCSD(T)": -0.8}, {"member": "e⁻ + InFI2 → InI2⁻ + F (X = F)", "ωB97M-V": 1.18, "PBE0-D3(BJ)": 1.08, "r²SCAN-D4": 1.23, "B2GP-PLYP-D3(BJ)": 1.1, "CCSD(T)": 1.19}, {"member": "e⁻ + InClI2 → InI2⁻ + Cl (X = Cl)", "ωB97M-V": 0.35, "PBE0-D3(BJ)": 0.34, "r²SCAN-D4": 0.38, "B2GP-PLYP-D3(BJ)": 0.26, "CCSD(T)": 0.29}, {"member": "e⁻ + InI3 → InI2⁻ + I (X = I)", "ωB97M-V": -0.79, "PBE0-D3(BJ)": -0.65, "r²SCAN-D4": -0.68, "B2GP-PLYP-D3(BJ)": -0.7, "CCSD(T)": -0.79}], "agreement": {"margin": 0.05, "all methods": {"on_each_member's_sign": {"agree": 5, "disagree": 0}, "on_each_pair's_order": {"agree": 8, "disagree": 0, "too_close_to_tell": 2}}, "PBE0-D3(BJ) against ωB97M-V": {"on_each_member's_sign": {"agree": 5, "disagree": 0}, "on_each_pair's_order": {"agree": 8, "disagree": 0, "too_close_to_tell": 2}, "mean_difference": -0.022, "mean_absolute_difference_as_percent_of_the_mean_size": 10.8, "mean_absolute_difference_in_changes_between_members_as_percent_of_their_mean_size": 11.1}, "r²SCAN-D4 against ωB97M-V": {"on_each_member's_sign": {"agree": 5, "disagree": 0}, "on_each_pair's_order": {"agree": 9, "disagree": 0, "too_close_to_tell": 1}, "mean_difference": -0.01, "mean_absolute_difference_as_percent_of_the_mean_size": 11.9, "mean_absolute_difference_in_changes_between_members_as_percent_of_their_mean_size": 13.9}, "B2GP-PLYP-D3(BJ) against ωB97M-V": {"on_each_member's_sign": {"agree": 5, "disagree": 0}, "on_each_pair's_order": {"agree": 8, "disagree": 0, "too_close_to_tell": 2}, "mean_difference": -0.072, "mean_absolute_difference_as_percent_of_the_mean_size": 14.9, "mean_absolute_difference_in_changes_between_members_as_percent_of_their_mean_size": 10.9}, "CCSD(T) against ωB97M-V": {"on_each_member's_sign": {"agree": 5, "disagree": 0}, "on_each_pair's_order": {"agree": 9, "disagree": 0, "too_close_to_tell": 1}, "mean_difference": -0.034, "mean_absolute_difference_as_percent_of_the_mean_size": 5.2, "mean_absolute_difference_in_changes_between_members_as_percent_of_their_mean_size": 4.0}}}]}